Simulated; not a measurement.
{"formula": "Pm(BH4)3", "space_group": "Fm-3c", "property": "refractive index and optical absorption", "method": {"name": "r²SCAN by independent particles, moved to HSE06's gap, without excitons, local fields, phonons or spin–orbit coupling", "program": "our DFT code", "known_error": "We have no test with 4f electrons held in the core, and in our tests on 54 other crystals with direct gaps over 1.2 eV, it missed the refractive index measured below the gap by 3% on average."}, "notes": ["The 4f electrons of Pm are held in the core, so every transition from or to them is missing, and the real crystal can absorb light below these onsets.", "The remaining notes are on the crystal's structure and ground state.", "Pm is calculated as trivalent, with its 4f electrons held in the core, so their moment and levels are left out. Its PAW file is pslibrary's, regenerated with an added f projector that was set by agreement with VASP.", "The gap in r²SCAN is usually too narrow, but the 4f levels that are left out, above all Pr's and Tb's, can really lie inside a wide gap, and make the real one narrower still."], "values": {"refractive_index_at_long_wavelengths": 1.61, "electronic_permittivity": 2.58, "refractive_index_at_589_nm": 1.63, "abbe_number": 34, "onset_of_direct_absorption_at_1_per_μm_eV": 5.8, "onset_above_band_gap_eV": 0.0, "onset_of_direct_absorption_at_10_per_μm_eV": 5.95, "direct_absorption_at_589_nm_per_μm": 0, "efficiency_of_an_ideal_solar_cell_0.5_μm_thick_by_direct_absorption_percent": 0.0}, "structure": {"cell": {"a": 11.318}, "sites": [["Pm", "8b", 0, 0, 0], ["B", "24c", 0.25, 0, 0], ["H", "96i", 0, 0.0902, 0.1903]], "relaxed_in": "r²SCAN", "starting_structure": "a calculated one from the Alexandria database"}, "ground_state": {"method": "r²SCAN", "program": "our DFT code", "energy_above_hull_meV_per_atom": 0, "magnetic_order_without_4f_moments": "none"}, "notes_on_the_results": {"notes": ["Every transition is moved up by 0.80 eV, which makes the least direct gap 5.80 eV, as in HSE06. That is also its band gap.", "The transition across r²SCAN's least direct gap, at Γ, is allowed: its Kane energy 2|p|²/m is 1.88 eV, as a mean over polarisations. Several states lie at each end, and the Kane energy is summed over those at one end.", "Up to 13 eV, the mean ε₂, smoothed by 0.1 eV, has peaks of 3.6 at 7.7 eV, 2.9 at 9.1 eV, 3.0 at 11.3 eV and 2.7 at 12.7 eV.", "The onsets share the error of HSE06's gap. In our tests on crystals other than halides to which it gave 4 to 6 eV, HSE06 missed 14 measured band gaps by 0.4 eV on average, nearly always too narrow, and 28 edges of absorption by as much, either way."]}, "run_times": {"this_property": ["Our DFT code, HSE06 single point with band energies (32 atoms, 16 k-points, bands at 2 k-points): 16 s on 16 vCPUs (AMD EPYC).", "Our DFT code, r²SCAN single point with independent-particle optics (32 atoms, 4×4×4 k-mesh, 126 bands, k·p interpolation between the k-points): 61 s on 4 vCPUs (Intel Xeon).", "Our DFT code, r²SCAN single point with independent-particle optics (32 atoms, 4×4×4 k-mesh, 1 k-point for the optics, 65 empty bands): 17 s on 4 vCPUs (Intel Xeon).", "Together these used 9.5 vCPU-minutes."]}}